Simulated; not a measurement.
{"property": "capture of carriers at a defect's level", "host": "monoclinic HfO₂", "formula": "HfO2", "space_group": "P2_1/c", "defect": "Si on a site of Hf next to an interstitial O", "symbol": "Si_Hf–O_i", "level": "(-1/-2)", "method": "Every value is calculated by DFT, and not measured, in our plane-wave PAW DFT code. Each is under its method's name: the screened hybrid HSE06; DD-r²SCAN, which is r²SCAN with a share of 1/ε∞ = 0.22 of unscreened exact exchange; the middle-range hybrid HISS; or plain r²SCAN, whose gap is too narrow. The cell has 144 sites, on r²SCAN's lattice, with one mean-value k-point and smooth cutoffs centred on 510 eV (HSE06 and HISS) and 540 eV (DD-r²SCAN and r²SCAN). Each charge's start came from a search of many sites, shapes and spins in r²SCAN and HSE06, on an earlier build. HSE06 relaxed those starts. To find two states that a downhill path joins, one charge's structure is then given the other charge and relaxed. Each method relaxed both states at those spins, and followed each along the line through the minima, with closed shells kept unpolarised. Lower electronic states were searched for at both minima's structures, and not at the other points. The points take a looser SCF tolerance than the default, which moved a test's energy by under 0.2 meV. Where the carrier leaves its orbital on the defect, the difference of the two curves is extended as a straight line. Levels have Kumagai and Oba's correction (Phys. Rev. B 89, 195205), and count from that method's own band edges. The ions beyond the cell are added, as a second vibration that a point charge displaces, to the relaxation energies, Huang–Rhys factors, light, barriers and cross-sections. Cross-sections follow Alkauskas, Yan and Van de Walle (Phys. Rev. B 90, 075202), on each method's anharmonic curves. All take HSE06's electron–phonon coupling with the bands within 26 meV of the edge, uncorrected for the cell's charge, and a point charge's Sommerfeld factor at HSE06's harmonic mean mass. That analysis is by our own code. There is no spin–orbit coupling, dispersion term, vibrational entropy or narrowing of the gap by vibrations.", "lab_check": {"result": "This kind missed most of the marks that were set before it was compared with measurements. Only its levels passed. The figures are HSE06's, mostly for Si, Ge and GaN, and no gate oxide or silicon nitride was checked.", "levels": "Passed in HSE06 and DD-r²SCAN, and missed in the other two. 55 of 57 were found, and missed by 0.13 eV on average (10% of the gap), and by up to 0.67. DD-r²SCAN's missed by 0.13, HISS's by 0.18 and r²SCAN's by 0.28. Differences within a host missed by 0.14 eV, which is 90% of their mean size, though those over 0.2 eV had the right sign in 93% of pairs. The only three in oxides (Ga₂O₃ and ZnO) were all about 0.4 eV too shallow (34 to 71% of their depth). HSE06's gaps of GaN and AlN are 8% too narrow, and the other hybrids' 5 to 16% too wide. Oxides' gaps may be further off.", "relaxation_energies": "Missed. 20 were too large by 0.17 eV on average (53% of the measured mean), as an offset and not a factor, and the other hybrids' were larger still. In GaN about 0.07 eV of that comes from how the measured ones are defined. Changes within a host were good to 28%, and those over 0.1 eV had the right sign in 96% of pairs. Ten phonon energies were 37% too low, largely as they leave out the ions beyond the cell.", "light": "Missed. All 16 energies were too low, by 0.45 eV on average (17%; DD-r²SCAN's missed by 12% and HISS's by 11%) and by up to 1.3 in ZnO, though changes over 0.2 eV within a host all had the right sign. Ten widths in GaN were within 11% on average, but their order was unreliable.", "cross_sections": "Missed badly. 30 of 44 got a value. The 16 that release under three times their relaxation energy were off by a median factor of 10, and by up to 10⁵. The other 14 were off by a median factor of about 6,000, and by up to 10¹⁰ or more, nearly all too low, as were all 7 at attractive centres.", "barriers": "Missed. The cross-sections' own had a value for only 11, which missed by 0.02 eV on average, or as much as their size. Of the 16 classical barriers on the curves, 8 were under 0.1 eV, and the rest were 0.12 to 2.3 eV. So a high barrier or a small cross-section here doesn't show that the real capture is slow."}, "known_error": "A random sample, of 69 levels of 25 defects, was repeated in HSE06 in a cell about twice as large, at one k-point. In gaps over 2 eV the levels moved by 0.3% of the gap on average, the relaxation energies by 1.5% of their mean and the barriers by 5% of theirs. In narrower gaps those were 1.3%, 7% and 27%, the last mostly in a few cases. Cross-sections typically moved under twofold, but at worst by over 10⁵ (in Ge). By the later, fuller set of those repeats, about one in nine distances between the minima, and one in seven Huang–Rhys factors, moved by 10% or more. Searching 26 crossings in all coordinates changed their barriers by about 20% of their mean, and lowered 5 by over 0.1 eV. In a small cell, VASP's HSE06 repeated 172 sums of the two relaxation energies to 0.3% of their mean in the wider gaps, and to 0.5% in the narrower. In one more it ended in another electronic state, and was 55% higher. A barrier that rests on an extended curve is rough. Searching 61 defects again, with three times the random moves, found a lower state at 7 of their 183 stable charges (4%).", "definitions": "Q is the mass-weighted distance along the straight line from the higher charge's minimum (x = 0) to the lower's (x = 1). A charge's relaxation energy is its energy at the other's structure above its own minimum. Its phonon energy is from the cell's curvature along Q about that minimum, and its Huang–Rhys factor counts the phonons in its relaxation. A barrier on the curves is the least classical energy at which the two states meet, with the carrier at its band's edge. Tunnelling or a crossing off the line can make a real activation energy far lower, and a repulsive centre's field adds to it. Marcus's is (released − λ)²/4λ, for the mean relaxation energy λ, where the two are within twofold. A capture is inverted if it releases more than the final charge's relaxation energy. Light's energies are vertical ones, between the level and that band's edge. They're given where they lie in the gap and both charges keep the carrier on the defect, and don't show that it glows. A width is at half height, for a Gaussian. It takes one vibration along the line for all those in the cell, and so is narrower than they would give wherever soft and stiff ones both take part. A cross-section is for direct capture by many phonons alone, into one final structure, and is the coefficient over √(3kT/m), with the density-of-states mass. It leaves out capture through excited or hydrogen-like states, other vibrations, Auger capture and light, so a real one can be far larger. The carrier is taken to be in its band, though many oxides trap holes by themselves. A host's atom between the sites, with an empty site beside it, has sometimes just swung aside by about 1 Å, with its bonds whole. A small v is a vacancy.", "notes_with_values_in_HSE06_unless_they_name_another_method": ["In this host HSE06 traps a hole with no defect, about 0.11 eV from its band's edge. So a defect binds one only by as much as its level is deeper than that.", "Some of these results are doubtful; see the notes after them."], "band_gap_eV": {"HSE06": 5.72, "DD-r²SCAN": 6.58, "HISS": 6.58, "r²SCAN": 4.59}, "level_above_valence_band_eV": {"HSE06": 1.81, "DD-r²SCAN": 2.27, "HISS": 2.3, "r²SCAN": 1.1}, "distance_between_the_minima_u½Å": {"HSE06": 5.2, "DD-r²SCAN": 5.29, "HISS": 5.22, "r²SCAN": 4.95}, "longest_move_of_an_atom_Å": {"HSE06": 0.36, "DD-r²SCAN": 0.35, "HISS": 0.35, "r²SCAN": 0.34}, "part_of_each_relaxation_energy_from_ions_beyond_the_cell_eV": 0.28, "states": [{"charge": -1, "net_spin_μB": 1, "structure_in_HSE06": "One O lies between the sites, with 6 O at 2.06 to 2.66 Å and 3 Hf at 2.17 to 2.26 Å. One Si lies 0.60 Å from a 7-fold site of Hf, with 4 O at 1.63 to 1.68 Å. Those two atoms are 6.50 Å apart. Of the host's other atoms, these have drawn together: Hf–O from 3.73 to 2.76 Å.", "relaxation_is_a_rough_one_from_an_extended_curve_in": "r²SCAN", "relaxation_energy_eV": {"HSE06": 1.48, "DD-r²SCAN": 1.56, "HISS": 1.66, "r²SCAN": 1.2}, "phonon_energy_meV": {"HSE06": 22, "DD-r²SCAN": 22, "HISS": 23, "r²SCAN": 21}, "Huang_Rhys_factor": {"HSE06": 58.0, "DD-r²SCAN": 62.0, "HISS": 64.0, "r²SCAN": 48.0}}, {"charge": -2, "net_spin_μB": 0, "structure_in_HSE06": "One O lies between the sites, with 4 Hf at 2.18 to 2.25 Å and 6 O at 2.41 to 2.68 Å. One O lies between the sites, with 3 Hf at 2.03 to 2.32 Å and 4 O at 2.42 to 2.63 Å. One Si lies 0.64 Å from a 7-fold site of Hf, with 4 O at 1.63 to 1.68 Å. A 3-fold site of O is empty, 1.21 Å from the O, 1.25 Å from the O and 5.02 Å from the Si.", "relaxation_energy_eV": {"HSE06": 1.88, "DD-r²SCAN": 1.94, "HISS": 2.03, "r²SCAN": 1.68}, "phonon_energy_meV": {"HSE06": 24, "DD-r²SCAN": 25, "HISS": 25, "r²SCAN": 24}, "Huang_Rhys_factor": {"HSE06": 69.0, "DD-r²SCAN": 71.0, "HISS": 72.0, "r²SCAN": 62.0}}], "electron_capture": {"reaction": "Si_Hf–O_i(-1) + e⁻ → Si_Hf–O_i(-2)", "centre": "repulsive", "energy_released_eV": {"HSE06": 3.91, "DD-r²SCAN": 4.31, "HISS": 4.27, "r²SCAN": 3.48}, "Marcus's_barrier_eV": {"HSE06": 0.74, "DD-r²SCAN": 0.94, "HISS": 0.8, "r²SCAN": 0.72}, "emitted_light_eV": {"HSE06": 2.02, "DD-r²SCAN": 2.37, "HISS": 2.24, "r²SCAN": 1.8}, "its_width_at_0_K_eV": {"HSE06": 0.58, "DD-r²SCAN": 0.58, "HISS": 0.6, "r²SCAN": 0.55}, "absorbed_light_that_frees_the_carrier_eV": {"HSE06": 5.38, "DD-r²SCAN": 5.87, "HISS": 5.93}, "direct_multiphonon_cross_section_at_300_K_cm²": {"HSE06": "under 1e-24", "DD-r²SCAN": "under 1e-24", "HISS": "under 1e-24", "r²SCAN": "under 1e-24"}, "in_HSE06": {"coupling_eV_per_u½Å": 0.0003, "coupling_taken_at": "Si_Hf–O_i(-2)", "Sommerfeld_factor_at_300_K": 0.009}}, "hole_capture": {"reaction": "Si_Hf–O_i(-2) + h⁺ → Si_Hf–O_i(-1)", "centre": "attractive", "energy_released_eV": {"HSE06": 1.81, "DD-r²SCAN": 2.27, "HISS": 2.3, "r²SCAN": 1.1}, "barrier_rests_on_an_extended_curve_in": "HSE06, DD-r²SCAN and r²SCAN", "barrier_on_the_curves_eV": {"HSE06": 0.03, "r²SCAN": 0.0}, "Marcus's_barrier_eV": {"HSE06": 0.0, "DD-r²SCAN": 0.04, "HISS": 0.03, "r²SCAN": 0.02}, "emitted_light_eV": {"HSE06": 0.34, "DD-r²SCAN": 0.71, "HISS": 0.64}, "its_width_at_0_K_eV": {"DD-r²SCAN": 0.48, "HISS": 0.5}, "absorbed_light_that_frees_the_carrier_eV": {"HSE06": 3.7, "DD-r²SCAN": 4.21, "HISS": 4.34, "r²SCAN": 2.78}, "doubts_on_the_cross_section": "With the coupling at Si_Hf–O_i(-2) instead, HSE06 gives 2.8e-15 cm². A value over 1.4e-14 cm² passes what s-wave scattering allows at 300 K, so it only shows that the capture is very fast.", "direct_multiphonon_cross_section_at_300_K_cm²": {"HSE06": 8.7e-14, "DD-r²SCAN": 6.8e-15, "HISS": 1.4e-14, "r²SCAN": 1.7e-13}, "its_range_among_the_hybrids_in_decades": 1.1, "in_HSE06": {"coupling_eV_per_u½Å": 0.008, "coupling_taken_at": "Si_Hf–O_i(-1)", "Sommerfeld_factor_at_300_K": 30.0, "coefficient_at_300_K_cm³_per_s": 5.8e-07, "cross_section_cm²": {"150 K": 1.4e-13, "450 K": 6.5e-14}, "its_activation_energy_near_300_K_eV": -0.02}}, "agreement_between_methods": {"the_level_lies": {"in the gap's lower half": "HSE06, DD-r²SCAN, HISS and r²SCAN"}, "the_lower_barrier_on_the_curves_is": {"the hole's": "HSE06, DD-r²SCAN, HISS and r²SCAN"}, "the_electron's_capture_is": {"inverted": "HSE06, DD-r²SCAN, HISS and r²SCAN"}, "the_hole's_capture_is": {"inverted": "HSE06, DD-r²SCAN and HISS", "not inverted": "r²SCAN"}, "range_of_λ_among_the_hybrids_as_percent_of_its_mean": 9}, "atoms_in_HSE06": {"orbital_that_takes_the_carrier": "By Löwdin's projections at x = 0.5 and one k-point, which can make like atoms differ, it has 49% on O1 (mostly p) and 31% on O6 (mostly p), and 2% on the half of the atoms that is furthest from the defect.", "bonds_and_near_distances_that_change_most_Å_from_-1_to_-2": ["Hf4–O7 2.764 → 2.223", "O1–O6 2.06 → 2.42", "Hf4–O11 2.186 → 2.540", "Hf3–O1 2.257 → 2.029", "Hf3–O12 2.309 → 2.485", "Hf1–O1 2.166 → 2.321", "O7–Hf3 2.126 → 2.253"], "columns": "atom | place at x = 0, in Å from the defect's middle | move to x = 1, in Å | moments at x = 0 and 1, in μB | Bader charges likewise", "nearest_atoms": ["O1 | 0.29 1.02 -3.07 | 0.06 0.03 0.35 | 0.55 0.00 | -0.99 -1.34", "Si1 | -0.29 -1.02 3.07 | -0.02 -0.01 0.06 | 0.00 0.00 | 3.28 3.28", "O2 | -1.54 -2.00 2.71 | 0.01 0.00 -0.05 | 0.00 0.00 | -1.53 -1.54", "O3 | -0.89 0.35 3.78 | -0.05 -0.03 0.05 | 0.00 0.00 | -1.55 -1.55", "O4 | -0.28 -0.41 1.51 | 0.09 0.05 0.10 | 0.00 0.00 | -1.52 -1.52", "O5 | 0.74 -1.97 4.01 | -0.02 -0.03 0.04 | 0.00 0.00 | -1.57 -1.58", "O6 | 0.49 -0.53 -4.41 | 0.03 -0.07 -0.06 | 0.36 0.00 | -1.14 -1.34", "Hf1 | 1.49 1.26 -4.85 | -0.07 -0.07 0.09 | 0.00 0.00 | 2.77 2.77", "Hf2 | 1.05 -0.88 -2.32 | -0.05 0.00 -0.01 | 0.00 0.00 | 2.77 2.76", "Hf3 | -1.55 1.53 -1.85 | 0.09 -0.03 -0.04 | 0.01 0.00 | 2.78 2.75", "O7 | -0.33 0.02 -0.97 | -0.12 -0.20 0.19 | 0.01 0.00 | -1.36 -1.38", "O8 | -0.63 3.26 -2.50 | -0.07 0.09 0.02 | 0.04 0.00 | -1.34 -1.35", "O9 | 2.75 0.17 -3.30 | 0.00 -0.01 0.01 | 0.00 0.00 | -1.41 -1.41", "O10 | -0.14 2.40 -5.27 | -0.07 -0.08 0.10 | 0.00 0.00 | -1.35 -1.36", "Hf4 | -2.10 -1.31 0.69 | 0.20 0.14 -0.10 | 0.00 0.00 | 2.79 2.78", "O11 | -3.69 -2.45 1.66 | -0.06 -0.03 0.06 | 0.00 0.00 | -1.40 -1.41", "O12 | -3.24 2.78 -0.92 | -0.05 0.05 0.04 | 0.00 0.00 | -1.42 -1.42"]}, "curves_in_HSE06": {"columns": "x | Q in u½Å | the cell's energy in eV above its own minimum, of Si_Hf–O_i(-1) | of Si_Hf–O_i(-2). Brackets mark a point that the curve leaves out, as one charge's electrons are changing their state there or before it, and a dash one that wasn't obtained.", "points": ["-1.08 | -5.60 | 2.642 | (7.433)", "-0.83 | -4.33 | 1.437 | 5.727", "-0.58 | -3.02 | 0.635 | 4.147", "-0.32 | -1.67 | 0.176 | 2.823", "0.00 | 0.00 | 0.000 | 1.601", "0.25 | 1.30 | 0.088 | 0.910", "0.50 | 2.60 | 0.330 | 0.417", "0.75 | 3.90 | 0.702 | 0.110", "1.00 | 5.20 | 1.192 | 0.000", "1.29 | 6.69 | (1.696) | 0.174", "1.52 | 7.91 | – | 0.645", "1.73 | 9.02 | – | 1.458", "1.93 | 10.03 | – | 2.672"]}, "host_crystal": {"primitive_cell_Å": ["5.1136 0.0000 -0.0068", "0.0000 5.1816 0.0000", "-0.8647 0.0000 5.2237"], "supercell_matrix": [[-1, 2, -1], [1, 2, 1], [2, -1, -1]], "nearest_image_Å": 12.4, "means_over_directions_in_r²SCAN": {"optical_permittivity": 4.55, "static_permittivity": 17.6, "mean_longitudinal_optical_phonon_meV": 83}, "masses_of_one_band_and_valley_in_HSE06": {"electron": {"density_of_states": 1.6, "harmonic_mean": 1.3}, "hole": {"density_of_states": 3.1, "harmonic_mean": 2.7}}}, "notes_on_the_results": {"notes_with_values_in_HSE06_unless_they_name_another_method": ["This Si_Hf–O_i(-1) lies 0.15 eV above the lowest that was found at that charge, and so is metastable. The level between the two charges' lowest states is at 1.96 eV from the valence band's edge.", "In Si_Hf–O_i(-1) the parts have moved apart."]}, "run_times": ["HSE06 relaxation and search for lower electronic states in our DFT code, 4 runs (145 atoms): 28 to 41 s each on one H100.", "HSE06 in our DFT code: both charges' relaxations, the points of both curves, and the searches for lower electronic states (145 atoms): 216 s on one H100.", "HSE06 relaxation of the perfect supercell, and band edges in the primitive cell, in our DFT code (144 atoms): 19 s on one H200.", "HSE06 electron–phonon couplings with the band edges in our DFT code (145 atoms): 152 s on one H100.", "DD-r²SCAN in our DFT code: both charges' relaxations, the points of both curves, and the searches for lower electronic states (145 atoms): 265 s on one H100.", "DD-r²SCAN relaxation of the perfect supercell, and band edges in the primitive cell, in our DFT code (144 atoms): 17 s on one H200.", "HISS in our DFT code: both charges' relaxations, the points of both curves, and the searches for lower electronic states (145 atoms): 314 s on one H100.", "HISS relaxation of the perfect supercell, and band edges in the primitive cell, in our DFT code (144 atoms): 49 s on one H200.", "r²SCAN in our DFT code: both charges' relaxations, the points of both curves, and the searches for lower electronic states (145 atoms): 1,168 s on 32 vCPUs (Intel Xeon 6975P-C).", "r²SCAN relaxation of the perfect supercell, and band edges in the primitive cell, in our DFT code (144 atoms): 20 s on 32 vCPUs (AMD EPYC)."]}